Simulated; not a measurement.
{"property": "adsorption energy", "adsorbate": "Cl2", "adsorbate_name": "chlorine", "adsorbate_formula": "Cl2", "surface": "Ru(0001), with a full layer of H in fcc hollows", "series": ["Adsorption of the halogens on Ru(0001), with a full layer of H in fcc hollows, changing the halogen", "Adsorption of chlorinating gases on Ru(0001), with a full layer of H in fcc hollows, changing the gas", "Adsorption of Cl2 on Ru(0001), changing how the surface is ended"], "definition": "The energy of the slab with one adsorbate, less those of the relaxed clean slab and the free adsorbate, so that a negative one means binding. It has no zero-point, thermal or spin–orbit term.", "method": "Plane-wave PAW DFT, with a dipole correction and Gaussian smearing of 0.2 eV, extrapolated to none. r²SCAN+rVV10 relaxed the slabs at a cutoff of 570 eV with a shifted 2×2 mesh, and their energies are single points with a shifted 3×3 mesh. rev-vdW-DF2 and vdW-DF2 each relaxed the lowest structure and its references again, with no search of its own (so a looser form may be lower in it) and with the slab scaled to its own lattice, at 510 eV (570 for vdW-DF2). The free adsorbate is in a box, at Γ with 0.01 eV of smearing. The DFT code's cutoffs are the middle of a smooth edge, and its single points have its search for lower electronic states. The slab's runs have no spin.", "slab": "The slab was cut from the bulk crystal, with 4 atomic layers. The lowest 2 are held at the bulk's places. Its cell has 64 Ru and 16 H, and one adsorbate on one side, which is 0.99 per nm².", "search": "The learned potential PET-MAD with D3 and another learned potential proposed poses from 208 starts and 24 further moves. DFT took a few steps in 12 trials, and went on to relax 5. The search was for the whole molecule, and didn't look for its reactions, whose products may lie much lower. Starts were put in contact, so a barrier may lie between the gas and a structure here.", "known_errors": "This sort of face wasn't checked against measurements. On others r²SCAN+rVV10 mostly bound small adsorbates too strongly, with mean errors of 23% for atoms, radicals and CO on bare metals, 31% for other molecules there and 41% on bare conducting compounds. Against the RPA on its own structures, on Cu, Ru, Mo and TiN, r²SCAN+rVV10 bound molecules more strongly by 0.42 eV on average (44%, in 38 cases), and atoms and radicals by 0.45 eV (12%, in 17). rev-vdW-DF2 did so by 21% and 13%. In 70 random cases, two searches that were at least as thorough as this one differed by over 0.05 eV in five (by up to 1.2 eV, or about 50%), and in a sixth only one of them found a minimum with the molecule whole. So a lower structure is missed in a few per cent or more. In 25 cases, 1.3 to 2 times the area moved the energy by 0.02 eV on average (1%), and 0.19 at most. On ten metallic faces two more held layers moved CO's and O's energies by 0.06 eV on average (2%), and by 0.13 at most.", "adsorption_energy_eV": {"r²SCAN+rVV10": -0.31, "rev-vdW-DF2": -0.28, "vdW-DF2": -0.28}, "agreement": "The 3 functionals agree on the sign. They span 0.03 eV, or 10% of r²SCAN+rVV10's value.", "lower_product_from_another_start": {"about": "So in r²SCAN+rVV10 the whole adsorbate is at best metastable. The barrier to this wasn't calculated and may be high, and other products may lie lower.", "binding": "It is split into 2 × Cl (bonded to the surface's Ru). Within the adsorbate 1 Cl–Cl bond opened. Within the slab 3 Ru–H bonds opened and 1 Ru–H bond formed.", "energy_from_the_same_zero_eV": {"r²SCAN+rVV10": -2.21, "rev-vdW-DF2": -1.95, "vdW-DF2": -1.65}}, "in_r²SCAN+rVV10": {"geometry": {"about": "A bond here is a distance within 0.4 Å of the sum of two covalent radii, or 0.3 Å with H.", "binding": "No atom of it is within bonding distance of the surface, and it has no ordinary hydrogen bond.", "pair_that_comes_nearest_to_a_bond_ang": {"adsorbate Cl to surface Ru": 3.33}, "height_of_its_lowest_Cl_over_the_outermost_Ru_ang": 3.23, "its_most_changed_bonds_free_and_adsorbed_ang": {"Cl–Cl": [[1.99, 2.047]]}, "largest_move_in_the_slab_but_for_H_ang": {"Ru": 0.01}, "shortest_distance_to_its_periodic_images_ang": 10.73}, "parts_of_the_energy_eV": {"straining_the_slab": 0.0, "straining_the_adsorbate": 0.03, "joining_the_two_in_those_shapes": -0.34}, "rVV10's_term_within_the_whole_eV": -0.17, "bader_charges_e": {"net_on_the_adsorbate's_atoms": -0.12}, "dipole_of_the_free_adsorbate_debye": 0.0, "work_function_clean_and_covered_eV": [5.08, 5.46], "d_band_centre_of_the_clean_site_from_the_fermi_level_eV": {"Ru": -1.82}, "vibrations": {"about": "Harmonic and unscaled. The slab is fixed. Modes against the surface are rough, and those under 100 cm⁻¹ aren't listed.", "free_per_cm": [554], "adsorbed_per_cm": [412], "change_of_zero_point_energy_on_adsorption_eV": 0.0}, "other_relaxed_structures": [{"binding": "No atom of it is within bonding distance of the surface, and it has no ordinary hydrogen bond.", "energy_from_the_same_zero_eV": -0.26}], "structure": {"about": "In Å, from the slab's nearest atom, with z along the outward normal.", "cell_ang": [[10.788, 0.0, 0.0], [-5.394, 9.343, 0.0], [0.0, 0.0, 24.0]], "adsorbate": ["Cl 0.18 -1.01 4.24", "Cl 0.15 -0.73 2.21"], "nearest_atoms_of_the_slab": ["H 0.00 0.00 0.00", "H 1.36 -2.36 0.01", "H -1.36 -2.36 0.02", "Ru 0.00 -1.57 -1.00", "H 2.71 -0.01 0.02", "H -2.70 -0.02 0.03", "Ru 1.36 0.77 -1.01", "Ru -1.36 0.77 -1.02", "H 1.35 2.33 0.03", "H -1.34 2.33 0.03"]}}, "as_the_other_functionals_relaxed_it": {"rev-vdW-DF2": {"lattice_longer_by_percent": 0.5, "distance_from_its_Cl_to_Ru_ang": 3.23}, "vdW-DF2": {"lattice_longer_by_percent": 3.6, "distance_from_its_Cl_to_Ru_ang": 3.42}}, "orbital_levels_from_the_vacuum_eV": {"about": "An empty level within 1.2 eV of the vacuum is left out.", "r²SCAN+rVV10": {"free_adsorbate": {"highest_filled": -7.58, "lowest_empty": -4.12}}}, "runs_below": "They are those on the slab with its adsorbate, and any that ran out of memory. The references' had like inputs, and are left out with their warnings. The first steps were stopped after six on purpose, which the DFT code can call a failure.", "run_times": ["relaxations with a learned potential, and not DFT (82 atoms): 16 s on one shared H100.", "search for poses with the learned potential PET-MAD-S 1.6.0 and D3 (82 atoms): 286 s on 16 vCPUs (Intel Xeon).", "r²SCAN+rVV10 first steps from several poses in the DFT code, 4 runs (82 atoms): 433 to 774 s each on 8 vCPUs (AMD EPYC, Intel Xeon).", "r²SCAN+rVV10 relaxation, 2 runs (82 atoms): 240 to 335 s each on 8 vCPUs (AMD EPYC, Intel Xeon).", "r²SCAN+rVV10 forces at displaced structures, for vibrations, in the DFT code (82 atoms): 594 s on 8 vCPUs (AMD EPYC).", "r²SCAN+rVV10 single point, 3 runs (82 atoms): 389 to 925 s each on 8 vCPUs (AMD EPYC, Intel Xeon).", "rev-vdW-DF2 relaxation, 2 runs (82 atoms): 200 to 234 s each on 8 vCPUs (AMD EPYC, Intel Xeon).", "rev-vdW-DF2 single point, 2 runs (82 atoms): 66 to 75 s each on 8 vCPUs (AMD EPYC).", "vdW-DF2 relaxation, 2 runs (82 atoms): 131 to 366 s each on 8 vCPUs (AMD EPYC, Intel Xeon).", "vdW-DF2 single point, 2 runs (82 atoms): 86 to 122 s each on 8 vCPUs (AMD EPYC)."]}